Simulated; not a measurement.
{"material": "Sc₃FeC₄ on ZnO(0001)", "family": "contacts to zinc oxide and gallium oxide", "design": {"semiconductor": "ZnO", "face": "(0001)", "contact": "Sc3FeC4"}, "name": "Sc₃FeC₄ on ZnO(0001)", "semiconductor": "ZnO", "semiconductor_face": "(0001)", "contact": "Sc3FeC4", "contact_structure": "relaxed from COD 4109720", "contact_space_group": "Immm", "spin": "parallel moments", "terminating_element": null, "segregated_element": null, "method": "Periodic cells of alternating semiconductor and contact, each with two interfaces and its own orientation of the contact, which takes the strain. The learned potential PET-MAD chose each cell's endings and arrangement. Our DFT code then relaxed all but the semiconductor's middle in r²SCAN (PAW, 480 eV). A barrier joins r²SCAN's Fermi level to the bulk's HSE06 band edges through the electrostatic potential in that middle, with spin–orbit coupling in the valence edge. It is the named face's, and the interface energy is the mean of that face's and the opposite one's. The interface energy is against the bulk semiconductor and the strained contact, whose strain energy is the learned potential's, at the chemical potentials given, which are in the middle of any range that is left free, and against the pure element for any added atoms. That with no reservoir has each cell at the potentials that favour it least, of those that the two crystals allow. A relaxation has settled once its forces are under 0.12 eV/Å and the next step promises under 0.03 eV, or once they are under 0.35 eV/Å and two steps have gained under 0.03 eV.", "check_against_measurements": {"summary": "This method failed its comparison with measurements on such contacts. Against published electron barriers of 28 contacts on ZnO and β-Ga₂O₃, it was 0.57 eV off (root mean square), and 0.28 eV too low on average. The difference between two contacts was 0.75 eV off, which is worse than the 0.25 eV of predicting none, as it makes barriers vary with the metal far more than measured ones do. Compounds and interface energies are unchecked. That comparison came before the search was made to favour stoichiometric faces, and a rerun of most of its cases was still worse than predicting none. The calculated gaps of ZnO and β-Ga₂O₃ are only 2.50 and 4.19 eV, against a measured 3.35 (as quoted in Allen's thesis, University of Canterbury, 2008) and 4.88 (as quoted by Mock et al., Physical Review B 96, 245205, 2017), so hole barriers are probably too low. So these values are this method's, and aren't known to be a real contact's.", "properties": {}}, "notes": ["on this polar face the barrier is rough, as the potential's slope in the semiconductor's middle is followed in a straight line to the face", "every interface is clean and at 0 K; the search lets the outer 3 to 4 Å of each crystal mix, which for a reactive metal can take up most or all of the contact, as that may be only 11 Å thick", "the search is short and can miss the lowest arrangement, and the barriers have no image lowering or band bending", "the k-mesh is shifted to leave out the zone's centre, so states at a band's very edge aren't sampled; a negative barrier means that the Fermi level lies in the band, and its size is rough", "VASP supplied the band edges' small steps from the k-mesh to the true extrema, and the spin–orbit shift", "in choosing the cells, any more or less O than a stoichiometric face has was priced at whichever end of the semiconductor's range of chemical potentials favours it least", "the learned potential has no spin; in r²SCAN the moments were set parallel and no other order was tried, though the real crystal may be antiferromagnetic or nonmagnetic", "the search could add or remove outer atoms, so the element that meets the contact needn't be the one that usually ends this face"], "caution": "Some of these results are doubtful; see the notes after them.", "electron_barrier_eV": 0.07, "hole_barrier_eV": 2.43, "hse06_band_gap_eV": 2.5, "interface_energy_J_per_m2": -4.73, "interface_energy_with_no_reservoir_J_per_m2": -1.66, "values_are": "means over the cells", "cells_without_a_result": 0, "barrier_standard_error_eV": 0.27, "barrier_standard_error_is": "from the 0.27 eV by which such a contact's cells usually scatter", "chemical_potentials_against_the_elements_eV": {"Zn": -1.64, "O": -1.64, "Sc": -0.51, "Fe": -1.52, "C": -0.38}, "cells": [{"contact_face": "(001)", "contact_strains_percent": [1.6, -4.8], "area_angstrom2": 72.7, "formula": "C40Fe10O73Sc43Zn64", "electron_barrier_eV": 0.07, "hole_barrier_eV": 2.43, "interface_energy_J_per_m2": -4.73, "rough_electron_barrier_at_the_opposite_face_eV": -0.29, "depth_of_the_deepest_atom_whose_bonding_differs_from_the_bulks_angstrom": 5.6, "k_mesh": [6, 2, 1], "largest_force_eV_per_angstrom": 0.079, "relaxation_settled": true, "thickest_mixed_layer_angstrom": 2.9, "contact_atoms": 93, "contact_atoms_over_3.6_angstrom_from_the_semiconductors": 48, "structure_from_the_learned_potential": {"lattice_angstrom": [[0.0, 5.61, 0.0], [-12.955, 0.0, 0.0], [0.327, -0.337, 38.493]], "species": ["C", "C", "C", "C", "C", "C", "C", "C", "C", "C", "Sc", "Sc", "Sc", "Sc", "Sc", "O", "O", "Sc", "Sc", "Sc", "Sc", "O", "O", "O", "O", "Sc", "Zn", "O", "Zn", "O", "Sc", "Sc", "Zn", "Zn", "Zn", "Zn", "Zn", "Zn", "O", "O", "O", "O", "O", "O", "O", "O", "Zn", "Zn", "Zn", "Zn", "Zn", "Zn", "Zn", "Zn", "O", "O", "O", "O", "O", "O", "O", "O", "Zn", "Zn", "Zn", "Zn", "Zn", "Zn", "Zn", "Zn", "O", "O", "O", "O", "O", "O", "O", "O", "Zn", "Zn", "Zn", "Zn", "Zn", "Zn", "Zn", "Zn", "O", "O", "O", "O", "O", "O", "O", "O", "Zn", "Zn", "Zn", "Zn", "Zn", "Zn", "Zn", "Zn", "O", "O", "O", "O", "O", "O", "O", "O", "Zn", "Zn", "Zn", "Zn", "Zn", "Zn", "Zn", "Zn", "O", "O", "O", "O", "O", "O", "O", "O", "Zn", "Zn", "Zn", "Zn", "Zn", "Zn", "Zn", "Zn", "Zn", "Zn", "Zn", "O", "Zn", "Zn", "Zn", "Zn", "O", "O", "O", "O", "O", "O", "O", "Sc", "Zn", "Sc", "Sc", "Sc", "O", "O", "Sc", "O", "O", "O", "Sc", "O", "O", "O", "O", "Sc", "Sc", "Sc", "Sc", "Sc", "C", "C", "C", "C", "C", "C", "C", "C", "C", "C", "Fe", "Fe", "Fe", "Fe", "Fe", "Sc", "Sc", "Sc", "Sc", "Sc", "C", "C", "C", "C", "C", "C", "C", "C", "C", "C", "Sc", "Sc", "Sc", "Sc", "Sc", "Sc", "Sc", "Sc", "Sc", "Sc", "C", "C", "C", "C", "C", "C", "C", "C", "C", "C", "Fe", "Fe", "Fe", "Fe", "Fe", "Sc", "Sc", "Sc", "Sc", "Sc"], "cartesian_positions_angstrom": [[-0.972, 0.975, -15.618], [-0.11, 5.576, -15.449], [-6.123, 2.096, -15.28], [-5.16, 1.053, -15.271], [-8.791, 5.356, -15.284], [-7.929, 4.221, -15.266], [-3.572, 4.352, -15.267], [-11.341, 3.264, -15.265], [-10.52, 2.092, -15.235], [-2.746, 3.185, -15.237], [-10.942, 5.495, -14.638], [-5.79, 4.488, -14.546], [-0.59, 3.471, -14.497], [-2.922, 0.892, -14.424], [-8.303, 1.863, -14.385], [-7.024, 0.442, -13.167], [-1.709, 4.948, -13.169], [-5.503, 1.658, -12.948], [-8.378, 4.647, -12.963], [-3.278, 3.723, -12.931], [-11.05, 2.607, -12.95], [-0.16, 2.239, -12.992], [-5.347, 3.692, -12.762], [-8.999, 2.718, -12.564], [-3.434, 1.707, -12.493], [-0.366, 0.429, -12.248], [-10.583, 5.457, -11.714], [-11.23, 1.95, -10.986], [-6.439, 3.561, -10.78], [-1.298, 0.82, -10.545], [-9.345, 2.215, -10.422], [-3.089, 1.682, -10.332], [-6.246, 1.131, -10.12], [-8.336, 5.092, -10.148], [-4.431, 4.766, -10.055], [-1.8, 4.387, -10.034], [-0.11, 2.404, -10.006], [-11.892, 4.59, -9.955], [-9.652, 1.95, -8.392], [-3.209, 1.838, -8.305], [-6.462, 1.776, -8.159], [-8.167, 4.696, -8.167], [-12.902, 1.901, -8.094], [-11.385, 4.703, -8.087], [-1.648, 4.674, -8.043], [-4.859, 4.623, -8.064], [-4.861, 2.733, -7.544], [-9.758, 0.082, -7.564], [-8.028, 2.812, -7.555], [-11.254, 2.808, -7.501], [-6.507, 5.532, -7.468], [-0.055, 0.048, -7.454], [-3.266, -0.004, -7.453], [-1.614, 2.789, -7.463], [-9.723, 0.031, -5.596], [-11.304, 2.814, -5.55], [-6.493, -0.019, -5.514], [-8.09, 2.806, -5.591], [-3.251, 0.006, -5.512], [-4.855, 2.78, -5.572], [-0.003, 0.014, -5.503], [-1.625, 2.796, -5.523], [-11.326, 4.69, -4.904], [0.021, 1.889, -4.89], [-8.129, 4.67, -4.905], [-9.693, 1.876, -4.89], [-4.869, 4.646, -4.899], [-6.479, 1.86, -4.903], [-1.624, 4.675, -4.889], [-3.249, 1.87, -4.878], [-11.336, 4.675, -2.929], [0.0, 1.87, -2.929], [-8.097, 4.675, -2.929], [-9.716, 1.87, -2.929], [-4.858, 4.675, -2.929], [-6.478, 1.87, -2.929], [-1.619, 4.675, -2.929], [-3.239, 1.87, -2.929], [-9.716, 0.0, -2.296], [-11.336, 2.805, -2.296], [-6.478, 0.0, -2.296], [-8.097, 2.805, -2.296], [-3.239, 0.0, -2.296], [-4.858, 2.805, -2.296], [0.0, 0.0, -2.296], [-1.619, 2.805, -2.296], [-9.716, 0.0, -0.316], [-11.336, 2.805, -0.316], [-6.478, 0.0, -0.316], [-8.097, 2.805, -0.316], [-3.239, 0.0, -0.316], [-4.858, 2.805, -0.316], [0.0, 0.0, -0.316], [-1.619, 2.805, -0.316], [-11.336, 4.675, 0.316], [0.0, 1.87, 0.316], [-8.097, 4.675, 0.316], [-9.716, 1.87, 0.316], [-4.858, 4.675, 0.316], [-6.478, 1.87, 0.316], [-1.619, 4.675, 0.316], [-3.239, 1.87, 0.316], [-11.336, 4.675, 2.296], [0.0, 1.87, 2.296], [-8.097, 4.675, 2.296], [-9.716, 1.87, 2.296], [-4.858, 4.675, 2.296], [-6.478, 1.87, 2.296], [-1.619, 4.675, 2.296], [-3.239, 1.87, 2.296], [-9.716, 0.0, 2.929], [-11.336, 2.805, 2.929], [-6.478, 0.0, 2.929], [-8.097, 2.805, 2.929], [-3.239, 0.0, 2.929], [-4.858, 2.805, 2.929], [0.0, 0.0, 2.929], [-1.619, 2.805, 2.929], [-9.726, -0.035, 4.97], [-11.348, 2.772, 4.889], [-6.515, 0.043, 4.906], [-8.057, 2.807, 4.954], [-3.292, -0.008, 4.887], [-4.839, 2.838, 4.947], [-0.023, -0.009, 4.868], [-1.557, 2.828, 5.002], [-11.39, 4.691, 5.583], [0.022, 1.794, 5.706], [-8.067, 4.689, 5.626], [-9.702, 1.868, 5.185], [-4.882, 4.734, 5.732], [-6.374, 1.84, 5.748], [-1.63, 4.73, 5.688], [-3.205, 1.879, 5.236], [-11.846, 3.822, 7.712], [-2.101, 5.611, 7.891], [-7.636, 2.409, 7.76], [-8.046, 4.354, 7.636], [-5.927, 4.679, 7.908], [-5.208, 1.48, 8.402], [-12.246, 0.906, 8.042], [-9.228, 5.263, 8.803], [-3.116, 1.226, 9.133], [-8.758, 1.633, 9.125], [-12.147, 2.638, 9.178], [-6.252, 0.236, 9.623], [-1.824, 4.451, 9.526], [-5.091, 3.296, 9.261], [-11.029, 5.586, 9.556], [-3.191, 3.06, 9.986], [-10.487, 2.12, 10.015], [-0.226, 3.665, 10.628], [-2.42, 0.446, 10.971], [-7.726, 1.135, 10.896], [-8.667, 4.752, 11.096], [-1.64, 2.488, 11.39], [-5.692, 4.337, 10.901], [-0.486, 5.482, 11.565], [-3.712, 4.52, 11.492], [-9.651, 1.507, 11.711], [-10.521, 5.208, 11.601], [-11.455, 3.428, 11.696], [-3.985, 1.868, 11.784], [-6.754, 2.789, 11.852], [-6.534, 5.647, 12.22], [-2.884, 3.255, 13.004], [-7.846, 4.24, 13.026], [-5.462, 1.526, 13.058], [-10.618, 2.39, 13.238], [-0.266, 0.125, 13.481], [-4.999, 3.526, 14.251], [-10.063, 4.592, 14.092], [-2.455, 0.185, 14.146], [-10.986, 0.047, 14.076], [-0.667, 3.403, 14.336], [0.176, 2.362, 14.293], [-8.363, 2.27, 14.337], [-7.561, 1.239, 14.468], [-3.253, 1.212, 14.432], [-5.86, 4.497, 14.487], [-4.032, 2.355, 15.64], [-1.573, 4.504, 15.62], [-9.272, 3.492, 15.613], [-6.745, 0.012, 15.63], [-11.816, 1.237, 15.622], [-4.103, 5.135, 15.739], [-1.495, 1.743, 15.781], [-9.331, 0.602, 15.682], [-6.654, 2.833, 15.833], [-11.835, 4.048, 15.68], [-4.93, 3.427, 17.197], [-2.374, 0.044, 17.155], [-10.134, 4.559, 17.147], [-7.592, 1.15, 17.189], [0.257, 2.337, 17.139], [-3.235, 1.208, 17.193], [-0.63, 3.471, 17.146], [-8.432, 2.322, 17.168], [-5.827, 4.572, 17.214], [-11.012, 0.098, 17.149], [-5.396, 1.17, 17.962], [-2.803, 3.437, 17.962], [-10.564, 2.325, 17.936], [-7.989, 4.55, 17.961], [-0.208, 0.067, 17.926], [-2.802, 0.637, 19.415], [-0.208, 2.878, 19.388], [-7.983, 1.74, 19.426], [-5.4, 3.989, 19.442], [-10.56, 5.134, 19.397], [-3.245, 4.012, 20.196], [-0.627, 0.658, 20.164], [-8.407, 5.116, 20.234], [-5.832, 1.743, 20.233], [-10.976, 2.919, 20.172], [-4.946, 0.629, 20.244], [-2.388, 2.848, 20.199], [-10.127, 1.758, 20.183], [-7.565, 3.967, 20.239], [0.236, 5.132, 20.198], [-4.02, 5.203, 21.744], [-1.554, 1.744, 21.71], [-9.273, 0.606, 21.722], [-6.748, 2.793, 21.748], [-11.808, 4.061, 21.655], [-4.116, 2.369, 21.724], [-1.533, 4.492, 21.607], [-9.276, 3.372, 21.723], [-6.677, 0.034, 21.713], [-11.834, 1.3, 21.626]]}, "structure_relaxed_in_r2scan": {"lattice_angstrom": [[0.0, 5.61, 0.0], [-12.955, 0.0, 0.0], [0.412, -0.404, 38.562]], "species": ["C", "C", "C", "C", "C", "C", "C", "C", "C", "C", "Sc", "Sc", "Sc", "Sc", "Sc", "O", "O", "Sc", "Sc", "Sc", "Sc", "O", "O", "O", "O", "Sc", "Zn", "O", "Zn", "O", "Sc", "Sc", "Zn", "Zn", "Zn", "Zn", "Zn", "Zn", "O", "O", "O", "O", "O", "O", "O", "O", "Zn", "Zn", "Zn", "Zn", "Zn", "Zn", "Zn", "Zn", "O", "O", "O", "O", "O", "O", "O", "O", "Zn", "Zn", "Zn", "Zn", "Zn", "Zn", "Zn", "Zn", "O", "O", "O", "O", "O", "O", "O", "O", "Zn", "Zn", "Zn", "Zn", "Zn", "Zn", "Zn", "Zn", "O", "O", "O", "O", "O", "O", "O", "O", "Zn", "Zn", "Zn", "Zn", "Zn", "Zn", "Zn", "Zn", "O", "O", "O", "O", "O", "O", "O", "O", "Zn", "Zn", "Zn", "Zn", "Zn", "Zn", "Zn", "Zn", "O", "O", "O", "O", "O", "O", "O", "O", "Zn", "Zn", "Zn", "Zn", "Zn", "Zn", "Zn", "Zn", "Zn", "Zn", "Zn", "O", "Zn", "Zn", "Zn", "Zn", "O", "O", "O", "O", "O", "O", "O", "Sc", "Zn", "Sc", "Sc", "Sc", "O", "O", "Sc", "O", "O", "O", "Sc", "O", "O", "O", "O", "Sc", "Sc", "Sc", "Sc", "Sc", "C", "C", "C", "C", "C", "C", "C", "C", "C", "C", "Fe", "Fe", "Fe", "Fe", "Fe", "Sc", "Sc", "Sc", "Sc", "Sc", "C", "C", "C", "C", "C", "C", "C", "C", "C", "C", "Sc", "Sc", "Sc", "Sc", "Sc", "Sc", "Sc", "Sc", "Sc", "Sc", "C", "C", "C", "C", "C", "C", "C", "C", "C", "C", "Fe", "Fe", "Fe", "Fe", "Fe", "Sc", "Sc", "Sc", "Sc", "Sc"], "cartesian_positions_angstrom": [[-1.108, 0.945, -15.506], [-0.236, 5.509, -15.381], [-6.249, 2.075, -15.262], [-5.31, 1.01, -15.269], [-8.926, 5.306, -15.294], [-8.048, 4.198, -15.298], [-3.739, 4.3, -15.26], [-11.466, 3.207, -15.274], [-10.652, 2.04, -15.247], [-2.888, 3.173, -15.224], [-11.075, 5.437, -14.645], [-5.956, 4.48, -14.498], [-0.745, 3.401, -14.451], [-3.069, 0.829, -14.389], [-8.402, 1.819, -14.373], [-7.144, 0.392, -13.203], [-1.872, 4.907, -13.144], [-5.644, 1.621, -12.926], [-8.515, 4.627, -12.946], [-3.437, 3.709, -12.873], [-11.163, 2.586, -12.954], [-0.216, 2.184, -12.923], [-5.503, 3.652, -12.738], [-9.123, 2.725, -12.613], [-3.564, 1.685, -12.504], [-0.441, 0.326, -12.294], [-10.64, 5.55, -11.634], [-11.251, 1.904, -10.944], [-6.484, 3.628, -10.857], [-1.35, 0.758, -10.558], [-9.343, 2.262, -10.426], [-3.155, 1.63, -10.349], [-6.269, 1.255, -10.022], [-8.323, 5.159, -10.163], [-4.459, 4.722, -9.972], [-1.806, 4.32, -10.008], [-0.156, 2.331, -10.057], [-11.963, 4.545, -9.959], [-9.652, 1.973, -8.378], [-3.205, 1.834, -8.287], [-6.451, 1.777, -8.059], [-8.163, 4.703, -8.15], [-12.911, 1.884, -8.096], [-11.393, 4.694, -8.094], [-1.656, 4.672, -8.021], [-4.845, 4.632, -7.994], [-4.835, 2.737, -7.535], [-9.762, 0.087, -7.608], [-8.033, 2.826, -7.553], [-11.271, 2.804, -7.521], [-6.516, 5.519, -7.453], [-0.054, 0.035, -7.462], [-3.254, 0.016, -7.441], [-1.607, 2.784, -7.486], [-9.728, 0.031, -5.608], [-11.306, 2.808, -5.552], [-6.496, -0.025, -5.488], [-8.094, 2.806, -5.573], [-3.244, 0.006, -5.49], [-4.847, 2.777, -5.546], [-0.002, 0.006, -5.496], [-1.618, 2.79, -5.526], [-11.32, 4.685, -4.916], [0.024, 1.883, -4.9], [-8.139, 4.672, -4.912], [-9.695, 1.87, -4.899], [-4.866, 4.646, -4.905], [-6.478, 1.862, -4.913], [-1.62, 4.667, -4.897], [-3.238, 1.872, -4.879], [-11.336, 4.675, -2.929], [0.0, 1.87, -2.929], [-8.097, 4.675, -2.929], [-9.716, 1.87, -2.929], [-4.858, 4.675, -2.929], [-6.478, 1.87, -2.929], [-1.619, 4.675, -2.929], [-3.239, 1.87, -2.929], [-9.716, 0.0, -2.296], [-11.336, 2.805, -2.296], [-6.478, 0.0, -2.296], [-8.097, 2.805, -2.296], [-3.239, 0.0, -2.296], [-4.858, 2.805, -2.296], [0.0, 0.0, -2.296], [-1.619, 2.805, -2.296], [-9.716, 0.0, -0.316], [-11.336, 2.805, -0.316], [-6.478, 0.0, -0.316], [-8.097, 2.805, -0.316], [-3.239, 0.0, -0.316], [-4.858, 2.805, -0.316], [0.0, 0.0, -0.316], [-1.619, 2.805, -0.316], [-11.336, 4.675, 0.316], [0.0, 1.87, 0.316], [-8.097, 4.675, 0.316], [-9.716, 1.87, 0.316], [-4.858, 4.675, 0.316], [-6.478, 1.87, 0.316], [-1.619, 4.675, 0.316], [-3.239, 1.87, 0.316], [-11.336, 4.675, 2.296], [0.0, 1.87, 2.296], [-8.097, 4.675, 2.296], [-9.716, 1.87, 2.296], [-4.858, 4.675, 2.296], [-6.478, 1.87, 2.296], [-1.619, 4.675, 2.296], [-3.239, 1.87, 2.296], [-9.716, 0.0, 2.929], [-11.336, 2.805, 2.929], [-6.478, 0.0, 2.929], [-8.097, 2.805, 2.929], [-3.239, 0.0, 2.929], [-4.858, 2.805, 2.929], [0.0, 0.0, 2.929], [-1.619, 2.805, 2.929], [-9.726, -0.034, 4.968], [-11.304, 2.856, 4.872], [-6.516, 0.04, 4.89], [-8.061, 2.793, 4.921], [-3.28, -0.019, 4.899], [-4.846, 2.832, 4.944], [-0.014, 0.043, 4.835], [-1.577, 2.838, 4.931], [-11.415, 4.739, 5.702], [0.038, 1.83, 5.694], [-8.06, 4.668, 5.622], [-9.716, 1.868, 5.196], [-4.887, 4.744, 5.755], [-6.394, 1.842, 5.753], [-1.572, 4.726, 5.686], [-3.2, 1.874, 5.222], [-12.394, 3.441, 7.562], [-2.05, 5.521, 7.914], [-7.663, 2.335, 7.789], [-8.122, 4.264, 7.612], [-5.977, 4.556, 7.918], [-5.286, 1.317, 8.375], [-12.138, 0.584, 7.899], [-9.352, 5.15, 8.714], [-3.158, 1.108, 9.091], [-8.793, 1.518, 9.106], [-12.241, 2.456, 9.221], [-6.3, 0.107, 9.644], [-1.891, 4.328, 9.492], [-5.185, 3.141, 9.268], [-11.035, 5.464, 9.606], [-3.254, 2.932, 9.954], [-10.561, 1.945, 9.953], [-0.278, 3.537, 10.627], [-2.508, 0.321, 10.938], [-7.783, 1.006, 10.893], [-8.691, 4.65, 11.164], [-1.717, 2.367, 11.364], [-5.747, 4.212, 10.908], [-0.649, 5.35, 11.571], [-3.774, 4.376, 11.483], [-9.71, 1.443, 11.695], [-10.549, 5.107, 11.627], [-11.574, 3.378, 11.782], [-4.037, 1.708, 11.773], [-6.808, 2.661, 11.869], [-6.582, 5.524, 12.252], [-2.905, 3.099, 12.979], [-7.903, 4.09, 13.01], [-5.504, 1.395, 13.062], [-10.701, 2.292, 13.242], [-0.298, -0.05, 13.458], [-5.059, 3.42, 14.249], [-10.107, 4.46, 14.125], [-2.449, 0.05, 14.253], [-11.033, -0.085, 14.102], [-0.71, 3.291, 14.312], [0.131, 2.205, 14.344], [-8.429, 2.139, 14.381], [-7.585, 1.148, 14.509], [-3.299, 1.078, 14.419], [-5.898, 4.404, 14.508], [-4.137, 2.194, 15.667], [-1.574, 4.413, 15.681], [-9.334, 3.359, 15.661], [-6.738, -0.048, 15.653], [-11.908, 1.098, 15.678], [-4.138, 5.013, 15.778], [-1.563, 1.655, 15.804], [-9.362, 0.47, 15.717], [-6.737, 2.771, 15.867], [-11.88, 3.905, 15.722], [-5.004, 3.319, 17.265], [-2.417, -0.051, 17.239], [-10.186, 4.428, 17.214], [-7.623, 1.054, 17.247], [0.193, 2.204, 17.218], [-3.287, 1.099, 17.257], [-0.687, 3.346, 17.219], [-8.478, 2.207, 17.242], [-5.873, 4.474, 17.265], [-11.058, -0.039, 17.209], [-5.446, 1.076, 18.041], [-2.866, 3.336, 18.038], [-10.606, 2.207, 18.012], [-8.039, 4.455, 18.028], [-0.253, -0.035, 18.012], [-2.858, 0.535, 19.499], [-0.258, 2.776, 19.471], [-8.029, 1.637, 19.494], [-5.45, 3.896, 19.514], [-10.614, 5.004, 19.482], [-3.303, 3.911, 20.284], [-0.682, 0.548, 20.242], [-8.47, 5.008, 20.296], [-5.882, 1.653, 20.299], [-11.051, 2.778, 20.247], [-4.999, 0.524, 20.299], [-2.428, 2.759, 20.278], [-10.174, 1.628, 20.259], [-7.605, 3.868, 20.295], [0.182, 5.01, 20.264], [-4.12, 5.05, 21.824], [-1.558, 1.654, 21.808], [-9.326, 0.493, 21.789], [-6.755, 2.739, 21.806], [-11.915, 3.91, 21.746], [-4.155, 2.232, 21.793], [-1.585, 4.43, 21.713], [-9.331, 3.263, 21.771], [-6.726, -0.036, 21.777], [-11.897, 1.152, 21.723]]}}], "notes_on_the_results": {"notes": ["in cell 1 one or more of the contact's atoms have at least four O neighbours, as in their oxide, which the mixed layer's thickness can miss; the barrier is that of this reacted interface", "in cell 1 the two interfaces together hold much more O than the semiconductor's formula gives, as the search could add and remove atoms; a real contact with less O to draw on could have another barrier", "at electron barriers under 0.37 eV the Fermi level is inside r²SCAN's own conduction band, whose electrons may hold the barrier up", "in its cell the two crystals have mixed, so the interface isn't abrupt: the barrier there is that of the mixed layer found, and not of the contact's own crystal and face, and the interface energy includes the heat of that reaction, as far as this thin cell and short search let it go", "the search could add or remove atoms at the chemical potentials given, as if from a reservoir, and the interface energy includes what that gained; had the two crystals been their only source, with pure elements left over, the same cells would give −1.66 J/m², or less if those elements reacted in turn"]}, "run_times": ["structure search with the learned potential PET-MAD, 3 runs (186 to 230 atoms): 997 to 2,099 s each on 16 vCPUs (AMD EPYC).", "r²SCAN relaxation in our DFT code (230 atoms): 2,098 s on 16 vCPUs (Intel Xeon).", "r²SCAN single point in our DFT code (230 atoms): 4,140 s on 60 vCPUs (Intel Xeon)."]}